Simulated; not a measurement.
{"formula": "NiPd6Cu2", "space_group": "Fmmm", "property": "orbital make-up of the electronic states", "method": {"name": "r²SCAN, with Löwdin's projections of the states", "program": "our DFT code", "known_error": "In our tests on 61 crystals, our DFT code and VASP agreed within 0.05 eV on a centre and 1 point on a share nine times in ten, but another choice of orbitals often changes a share by 10 to 60% of itself, and typically moves a centre by 0.1 eV, or by 0.3 for an early metal's d and 0.7 for a metal's p."}, "notes": ["Our DFT code projects the states on free atoms' orbitals, made orthogonal by Löwdin's method, and our own script averages over energy, so counts and shares are approximate.", "A shell's centre is the mean energy of the middle 80% of its filled states, over all its element's atoms, and its marks are the means around their 10% and 90% points. Its count includes its share of the bonds, so a formally empty shell has one too.", "Energies are from the Fermi level, and states are counted down to −12 eV. A shell may have gaps between its marks, so its centre is a mean and needn't be a level. Weight in a distant band can pull a mark far out, and the centre too.", "Densities of states are of both spins, and are converged to about 5%, except beside narrow peaks and in dips. Those at the Fermi level are averaged over about 0.1 eV, so beside a steep edge they take in its tail.", "The rest of the states lies in shells that aren't named, such as most elements' outer s, or in no orbital, as between the atoms. Most metals' empty p shells aren't projected on, so their neighbours' counts and shares take in part of that weight.", "The remaining notes are on the crystal's structure and ground state.", "r²SCAN can give a metal moments that are too large, or that the real one lacks, and can choose the wrong order."], "caution": "The crystal's structure or ground state is in some doubt; see the notes after the results.", "structure": {"cell": {"a": 3.898, "b": 10.944, "c": 11.647}, "sites": [["Ni", "4a", 0, 0, 0], ["Pd", "8h", 0, 0.3429, 0], ["Pd", "16m", 0, 0.1583, 0.1658], ["Cu", "8i", 0, 0, 0.3318]], "relaxed_in": "r²SCAN", "starting_structure": "a calculated one from the Alexandria database"}, "values": {"filled_shells": {"Ni 3d": {"electrons_per_atom": 8.6, "centre_eV": -2.16, "lower_mark_eV": -4.2, "upper_mark_eV": -0.6}, "Pd 4d": {"electrons_per_atom": 9.4, "centre_eV": -2.61, "lower_mark_eV": -4.7, "upper_mark_eV": -0.6}, "Cu 3d": {"electrons_per_atom": 9.8, "centre_eV": -2.16, "lower_mark_eV": -3.9, "upper_mark_eV": -0.8}}, "states_at_the_fermi_level_per_eV_per_atom": 0.62, "mean_states_per_eV_per_atom_in_ranges_from_the_fermi_level": {"−1.5 to 0 eV": 1.91, "−0.3 to 0 eV": 1.14, "0 to 0.3 eV": 0.68, "0 to 1.5 eV": 0.41}, "shares_at_the_fermi_level_percent": {"Pd 4d": 59, "Ni 3d": 21, "Cu 3d": 8, "the rest": 11}, "states_at_the_fermi_level_per_eV_per_atom_of_its_element": {"Ni 3d": 1.18, "Pd 4d": 0.55, "Cu 3d": 0.22}}, "ground_state": {"method": "r²SCAN", "program": "our DFT code", "energy_above_hull_meV_per_atom": 2, "magnetic_order": "ferromagnetic", "kind_of_order_is_decided_in_this_method": false}, "notes_on_the_results": {"notes": ["Within 1.5 eV of the Fermi level the density of states, per eV and atom and averaged over about 0.1 eV, is highest (2.31) at the lower end of that range. Within 1.5 eV of the Fermi level it is lowest (0.24) at +1.40 eV.", "The remaining notes are on the crystal's structure and ground state.", "A distortion to a lower symmetry shifts atoms by up to 0.01 Å, which is averaged out in the structure that is given."]}, "run_times": {"this_property": ["Our DFT code, r²SCAN single point with density of states, 2 runs (18 atoms, 1,320-point k-mesh for the density of states, spin-polarised): 9.3 min (210 k-points) and 16 min (720 k-points) on 16 vCPUs (AMD EPYC)."]}}